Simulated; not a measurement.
{"formula": "NaGd(SO4)2·H2O", "space_group": "P3_221", "property": "Mössbauer parameters", "of": {"nucleus": "155Gd"}, "method": {"name": "r²SCAN", "program": "dft", "known_error": "In our tests its isomer shifts missed 17 measured ones by 0.02 mm/s on average, of a range of 0.7."}, "notes": ["The parameters are for atoms at rest. Velocities are for the γ ray of 86.5 keV. The coupling is eQVzz, for the ground level's tabulated quadrupole moment Q of +1270 mb (Stone, IAEA, INDC(NDS)-0833, 2021).", "The isomer shift is against a source in SmPd₃, from the density at the nucleus by a straight line that is fitted to the measured shifts of 17 sites. Thirteen of those sites are in closely related silicides, and none is in an oxide. In our tests on three metals, Vzz was 0.4 to 1.6 times the measured one.", "Spin–orbit coupling is left out, which can move the gradients at and beside Gd. In our tests it moved some heavy elements' by next to nothing, and Bi's in Bi₂Se₃ by over half.", "The gradients are those of the magnetic state, whose order, uneven filling of the orbitals or slight distortion can give a site a gradient or an asymmetry that the structure's symmetry forbids.", "The remaining notes are on the crystal's structure and ground state.", "The gap in r²SCAN is typically 20 to 30% too narrow, by our tests.", "r²SCAN can choose the wrong magnetic order, or give one to a crystal that really has none."], "caution": "The crystal's structure or ground state is in some doubt; see the notes after the results.", "structure": {"cell": {"a": 6.894, "c": 12.746}, "sites": [["Na", "3a", 0.4731, 0, "2/3"], ["Gd", "3b", 0.4364, 0, "1/6"], ["H", "6c", 0.0464, 0.9511, 0.459], ["S", "6c", 0.0135, 0.4563, 0.5915], ["O", "3b", 0.0852, 0, "1/6"], ["O", "6c", 0.1253, 0.6203, 0.1506], ["O", "6c", 0.1274, 0.3865, 0.0073], ["O", "6c", 0.1332, 0.6467, 0.6646], ["O", "6c", 0.1703, 0.4125, 0.5309]], "relaxed_in": "r²SCAN", "starting_structure": "a measured one from the Crystallography Open Database"}, "values": {"sites": {"Gd": {"isomer_shift_mm_per_s": 0.64, "quadrupole_coupling_mm_per_s": 2.29, "Vzz_1e21_V_per_m2": 5.2, "asymmetry": 0.77, "Vzz_axis": "at 85° to its shortest bond (to O)"}}}, "ground_state": {"method": "r²SCAN", "program": "dft", "energy_above_hull_meV_per_atom": 0, "magnetic_order": "ferromagnetic", "kind_of_order_is_decided_in_this_method": false}, "notes_on_the_results": {"notes": ["No hyperfine field is given, since in our tests at Eu and Gd its contact part was 3 to 8 times the whole measured field.", "The remaining notes are on the crystal's structure and ground state.", "The magnetic order is undecided, since the lowest states are too close to rank with confidence."]}, "run_times": {"this_property": ["r²SCAN single point with electric field gradients (45 atoms, 144 k-points, spin-polarised): 2.4 min on 16 vCPUs (AMD EPYC)."]}}